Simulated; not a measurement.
{"formula": "InNpBr4", "space_group": "C2/c", "property": "magnetic ground state among collinear orders", "method": {"name": "r²SCAN+rVV10", "program": "dft", "known_error": "On compounds of Ce, Yb and the actinides in our tests, it told rightly whether a magnet has a net moment or is an antiferromagnet in 29 of 41, and gave moments to 30 of 43 that have no magnetic order."}, "notes": ["The moments are spins alone, and a site's is that within a sphere whose radius is about 0.4 of its atom's shortest bond.", "The values with spin–orbit coupling rest on a further run, with no atom moved and the spins started along c. All the others leave it out. A small change in an actinide's spin doesn't show that the coupling matters little.", "A partly filled 5f shell has several states in r²SCAN, and a calculation can end in one that is up to 0.1 eV per atom above the lowest, with another gap and another ranking of the magnetic orders.", "The moments on neptunium are the spins alone, without the orbital moment, which opposes the spin and is usually as large or larger. The real moments on neptunium, and their order, may be quite different, or they may vanish.", "r²SCAN puts the filled 5f levels of neptunium too high and the empty ones too low, so the real gap may be much wider than r²SCAN's, as it was by 1.5 to 2 eV in our tests of three dioxides."], "caution": "Some of these results are doubtful; see the notes after them.", "structure": {"cell": {"a": 9.806, "b": 15.175, "c": 7.305, "beta": 127.63}, "sites": [["In", "4e", 0, 0.1454, 0.25], ["Np", "4e", 0, 0.5874, 0.25], ["Br", "8f", 0.1633, 0.2806, 0.6721], ["Br", "8f", 0.2307, 0.4659, 0.2332]], "relaxed_in": "r²SCAN+rVV10", "starting_structure": "a calculated one from the Alexandria database"}, "values": {"magnetic_order": "ferromagnetic", "kind_of_order_is_decided_in_this_method": false, "net_moment_μB_per_formula_unit": 4.0, "magnetisation_T": 0.22, "site_moments_μB": {"Np": 3.73}, "with_spin_orbit": {"sizes_of_spin_moments_μB": {"Np": 3.6}, "net_spin_moment_μB_per_formula_unit": 3.88}, "without_it_on_the_same_k_points": {"sizes_of_spin_moments_μB": {"Np": 3.73}, "net_spin_moment_μB_per_formula_unit": 4.0}, "list_of_orders": [{"order": "spins opposed in half of the Np–Np pairs at 4.51 Å and half at 6.31 Å", "energy_meV_per_magnetic_atom": -0.9}, {"order": "spins opposed in half of the Np–Np pairs at 4.51 Å and none at 6.31 Å", "energy_meV_per_magnetic_atom": -0.1}, {"order": "parallel spins", "energy_meV_per_magnetic_atom": 0}, {"order": "spins opposed in half of the Np–Np pairs at 4.51 Å and all at 6.31 Å", "energy_meV_per_magnetic_atom": 0.0}, {"order": "spins opposed in all of the Np–Np pairs at 4.51 Å and none at 6.31 Å", "energy_meV_per_magnetic_atom": 0.3}]}, "ground_state": {"method": "r²SCAN+rVV10", "program": "dft", "energy_above_hull_meV_per_atom": 76}, "notes_on_the_results": {"notes": ["By their coarse meshes of k-points, the list's energies can be several meV off.", "The magnetic order is undecided, since the lowest states are too close to rank with confidence. One of them has opposed spins and no net moment, and the values are for another.", "No state is clearly lower than this one, of those found from nine collinear starts. The list's distances and energies, per Np, are from rougher runs with fewer k-points, on the structure relaxed from parallel spins. With the full k-points, and relaxed only where that promised a gain, the best other state lies 0.2 meV per Np lower. That is so slight that parallel spins are shown by convention. The gap depends on the order: in r²SCAN+rVV10 and on the same k-points, another state, with opposed spins and no net moment, has a gap that is 0.10 eV wider. In the rougher runs, an opposed order at +0.4 meV per Np has a gap in r²SCAN+rVV10 that is 0.16 eV wider than parallel spins'. The list leaves out further states, from +0.4 up."]}}